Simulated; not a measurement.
{"formula": "La2Pd2SiP", "space_group": "P-6m2", "property": "optical response and colour of a metal", "method": {"name": "r²SCAN", "program": "dft", "known_error": "In our tests on 21 metals, its reflectance near 633 nm missed the measured one by 4 percentage points in the median, but by 19 to 28 in copper, TiN and AuAl₂, and in an earlier test by 38 in VN."}, "notes": ["The spectrum is that of independent particles, without local fields or spin–orbit coupling. The free electrons' damping isn't calculated, but taken as 0.1 eV. The transitions between bands are smeared by 0.1 eV, and their lifetimes, which would smooth peaks and dips, are left out.", "A reflectance is a flat surface's at normal incidence, and the colour is that of its mirror reflection in daylight. They and ε are means over polarisations. The film is free-standing and has that mean ε, and the sunlight is AM1.5G. The sphere is far smaller than the wavelength, and a value for a range is a mean over photon energy. The dip is the lowest clear local minimum from 390 to 750 nm, and its place is only rough.", "r²SCAN misplaces the f levels of La, so the transitions from or to them are unreliable.", "The lowest plasmon is taken as the first energy at which ε₁ rises through zero with an ε₂ under 2, or under 5 if that zero is sharp. The strongest peak of energy loss can lie far higher. Over 8 eV ε₁ often grazes zero, so the plasmon can be many eV wide, and another zero could have counted. Its energy hasn't been tested against measurement."], "structure": {"cell": {"a": 4.261, "c": 8.343}, "sites": [["La", "2g", 0, 0, 0.2449], ["Pd", "1c", "1/3", "2/3", 0], ["Pd", "1f", "2/3", "1/3", 0.5], ["Si", "1d", "1/3", "2/3", 0.5], ["P", "1e", "2/3", "1/3", 0]], "relaxed_in": "r²SCAN", "starting_structure": "a calculated one from the Open Quantum Materials Database"}, "values": {"unscreened_plasma_energy_of_free_electrons_eV": 3.16, "least_unscreened_plasma_energy_over_polarisations_eV": 0.93, "polarisation_of_plasmon_and_onset": "across c", "lowest_plasmon_eV": 13.68, "interband_onset_eV": null, "reflectance_percent": {"450 nm": 38, "550 nm": 33, "633 nm": 45, "650 nm": 45}, "permittivity_at_633_nm": {"ε1": 0.94, "ε2": 13}, "dip_in_reflectance": {"wavelength_nm": 540, "reflectance_percent": 32}, "interband_ε2": {"0.5 eV": 21, "0.75 eV": 29, "1 eV": 31, "1.25 eV": 23, "1.5 eV": 14, "2 eV": 13, "3 eV": 9.5, "5 eV": 7.7}, "colour_CIELAB": {"L*": 67, "a*": 10, "b*": 0, "C*": 10}, "sunlight_absorbed_by_an_opaque_piece_percent": 51, "daylight_through_a_10_nm_film_percent": 44, "width_of_hyperbolic_range_eV": 0.08, "absorption_of_a_small_sphere_in_water_um2_per_um3": {"400 to 700 nm": 18, "700 to 1350 nm": 7.5}, "mean_interband_ε2_from_800_to_2500_nm": 25}, "ground_state": {"method": "r²SCAN", "program": "dft", "energy_above_hull_meV_per_atom": 35, "magnetic_order": "none"}, "notes_on_the_results": {"notes": ["The free electrons' plasma energy is 3.16 eV (3.8 across c and 0.9 along c). The plasmon is given for light polarised across c, where the crystal conducts best. That polarisation's ε₁ first rises through zero at 1.89 eV, but with an ε₂ of 9.5 that is too damped to count as a plasmon. The lowest zero that is sharp, or has little loss, is the plasmon at 13.68 eV.", "Up to 8 eV, the mean ε₂ of the transitions between bands has local peaks of 33 at 0.9 eV and 12 at 3.7 eV. For light polarised across c, the ε₂ of the transitions between bands is already over 1 at 0.3 eV, the lowest energy that is looked at, so no onset is given. A clear window, in which it stays under 1 just above the plasmon, is looked for only where the plasmon lies under 5 eV.", "At 633 nm, by axis, ε is 0.24 + 9.5i across c and 2.4 + 20i along c. Depending on the polarisation, it reflects 41% across c and 52% along c, a contrast of 11 points.", "Between 0.5 and 5 eV, a small sphere of it in water absorbs with its most prominent peak at 2.16 eV, where its cross-section for each volume is 21 μm² per μm³ and ε is 1.2 + 7.4i for the polarisation that absorbs most. By 5 eV that cross-section has risen further, to 52. The sphere's plasmon needs ε₁ near −3.5 and a small ε₂.", "From 0.3 eV, the lowest energy that is looked at, to 0.38 eV the crystal is hyperbolic: ε₁ is negative for one polarisation and positive for another, and in both larger in size than ε₂. The loss matters least at 0.30 eV, where ε is −103 + 79i across c and 20 + 3.1i along c. Its upper end is set by the negative ε₁, and just beyond it ε is −53 + 54i across c."]}, "run_times": {"this_property": ["r²SCAN single point with independent-particle optics (6 atoms, 600 k-points, 106 bands, k·p interpolation between the k-points): 69 s on 4 vCPUs (AMD EPYC)."]}}